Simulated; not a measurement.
{"property": "capture of carriers at a defect's level", "host": "crystalline InGaZnO₄, with Ga and Zn ordered in rows", "formula": "InGaZnO4", "space_group": "P2/m", "defect": "N on a site of O next to N on a site of O", "symbol": "N_O–N_O", "level": "(+2/+1)", "lies_on": "site 1 of O's 4 kinds (2 Ga and 2 Zn at a mean 1.99 Å in the crystal) and site 1 of O's 4 kinds (2 Ga and 2 Zn at a mean 1.99 Å in the crystal)", "method": "Every value is calculated by DFT, and not measured, in our plane-wave PAW DFT code. Each is under its method's name: the screened hybrid HSE06; DD-r²SCAN, which is r²SCAN with a share of 1/ε∞ = 0.247 of unscreened exact exchange; the middle-range hybrid HISS; or plain r²SCAN, whose gap is too narrow. The cell has 168 sites, on r²SCAN's lattice, with one mean-value k-point and smooth cutoffs centred on 510 eV (HSE06 and HISS) and 540 eV (DD-r²SCAN and r²SCAN). Each charge's start came from a search of many sites, shapes and spins in r²SCAN and HSE06, on an earlier build. HSE06 relaxed those starts. To find two states that a downhill path joins, one charge's structure is then given the other charge and relaxed. Each method relaxed both states at those spins, and followed each along the line through the minima, with closed shells kept unpolarised. Lower electronic states were searched for at both minima's structures, and not at the other points. The points take a looser SCF tolerance than the default, which moved a test's energy by under 0.2 meV. Where the carrier leaves its orbital on the defect, the difference of the two curves is extended as a straight line. Levels have Kumagai and Oba's correction (Phys. Rev. B 89, 195205), and count from that method's own band edges. The ions beyond the cell are added, as a second vibration that a point charge displaces, to the relaxation energies, Huang–Rhys factors, light, barriers and cross-sections. Cross-sections follow Alkauskas, Yan and Van de Walle (Phys. Rev. B 90, 075202), on each method's anharmonic curves. All take HSE06's electron–phonon coupling with the bands within 26 meV of the edge, uncorrected for the cell's charge, and a point charge's Sommerfeld factor at HSE06's harmonic mean mass. That analysis is by our own code. There is no spin–orbit coupling, dispersion term, vibrational entropy or narrowing of the gap by vibrations.", "lab_check": {"result": "This kind missed most of the marks that were set before it was compared with measurements. Only its levels passed. The figures are HSE06's, mostly for Si, Ge and GaN, and no gate oxide or silicon nitride was checked.", "levels": "Passed in HSE06 and DD-r²SCAN, and missed in the other two. 55 of 57 were found, and missed by 0.13 eV on average (10% of the gap), and by up to 0.67. DD-r²SCAN's missed by 0.13, HISS's by 0.18 and r²SCAN's by 0.28. Differences within a host missed by 0.14 eV, which is 90% of their mean size, though those over 0.2 eV had the right sign in 93% of pairs. The only three in oxides (Ga₂O₃ and ZnO) were all about 0.4 eV too shallow (34 to 71% of their depth). HSE06's gaps of GaN and AlN are 8% too narrow, and the other hybrids' 5 to 16% too wide. Oxides' gaps may be further off.", "relaxation_energies": "Missed. 20 were too large by 0.17 eV on average (53% of the measured mean), as an offset and not a factor, and the other hybrids' were larger still. In GaN about 0.07 eV of that comes from how the measured ones are defined. Changes within a host were good to 28%, and those over 0.1 eV had the right sign in 96% of pairs. Ten phonon energies were 37% too low, largely as they leave out the ions beyond the cell.", "light": "Missed. All 16 energies were too low, by 0.45 eV on average (17%; DD-r²SCAN's missed by 12% and HISS's by 11%) and by up to 1.3 in ZnO, though changes over 0.2 eV within a host all had the right sign. Ten widths in GaN were within 11% on average, but their order was unreliable.", "cross_sections": "Missed badly. 30 of 44 got a value. The 16 that release under three times their relaxation energy were off by a median factor of 10, and by up to 10⁵. The other 14 were off by a median factor of about 6,000, and by up to 10¹⁰ or more, nearly all too low, as were all 7 at attractive centres.", "barriers": "Missed. The cross-sections' own had a value for only 11, which missed by 0.02 eV on average, or as much as their size. Of the 16 classical barriers on the curves, 8 were under 0.1 eV, and the rest were 0.12 to 2.3 eV. So a high barrier or a small cross-section here doesn't show that the real capture is slow."}, "known_error": "A random sample, of 69 levels of 25 defects, was repeated in HSE06 in a cell about twice as large, at one k-point. In gaps over 2 eV the levels moved by 0.3% of the gap on average, the relaxation energies by 1.5% of their mean and the barriers by 5% of theirs. In narrower gaps those were 1.3%, 7% and 27%, the last mostly in a few cases. Cross-sections typically moved under twofold, but at worst by over 10⁵ (in Ge). By the later, fuller set of those repeats, about one in nine distances between the minima, and one in seven Huang–Rhys factors, moved by 10% or more. Searching 26 crossings in all coordinates changed their barriers by about 20% of their mean, and lowered 5 by over 0.1 eV. In a small cell, VASP's HSE06 repeated 172 sums of the two relaxation energies to 0.3% of their mean in the wider gaps, and to 0.5% in the narrower. In one more it ended in another electronic state, and was 55% higher. A barrier that rests on an extended curve is rough. Searching 61 defects again, with three times the random moves, found a lower state at 7 of their 183 stable charges (4%).", "definitions": "Q is the mass-weighted distance along the straight line from the higher charge's minimum (x = 0) to the lower's (x = 1). A charge's relaxation energy is its energy at the other's structure above its own minimum. Its phonon energy is from the cell's curvature along Q about that minimum, and its Huang–Rhys factor counts the phonons in its relaxation. A barrier on the curves is the least classical energy at which the two states meet, with the carrier at its band's edge. Tunnelling or a crossing off the line can make a real activation energy far lower, and a repulsive centre's field adds to it. Marcus's is (released − λ)²/4λ, for the mean relaxation energy λ, where the two are within twofold. A capture is inverted if it releases more than the final charge's relaxation energy. Light's energies are vertical ones, between the level and that band's edge. They're given where they lie in the gap and both charges keep the carrier on the defect, and don't show that it glows. A width is at half height, for a Gaussian. It takes one vibration along the line for all those in the cell, and so is narrower than they would give wherever soft and stiff ones both take part. A cross-section is for direct capture by many phonons alone, into one final structure, and is the coefficient over √(3kT/m), with the density-of-states mass. It leaves out capture through excited or hydrogen-like states, other vibrations, Auger capture and light, so a real one can be far larger. The carrier is taken to be in its band, though many oxides trap holes by themselves. A host's atom between the sites, with an empty site beside it, has sometimes just swung aside by about 1 Å, with its bonds whole. A small v is a vacancy.", "notes_with_values_in_HSE06_unless_they_name_another_method": ["Some of these results are doubtful; see the notes after them."], "band_gap_eV": {"HSE06": 3.02, "DD-r²SCAN": 4.08, "HISS": 4.04, "r²SCAN": 1.79}, "level_above_valence_band_eV": {"HSE06": 1.5, "DD-r²SCAN": 2.22, "HISS": 2.21, "r²SCAN": 0.55}, "distance_between_the_minima_u½Å": {"HSE06": 4.62, "DD-r²SCAN": 5.04, "HISS": 5.32, "r²SCAN": 4.22}, "longest_move_of_an_atom_Å": {"HSE06": 0.36, "DD-r²SCAN": 0.43, "HISS": 0.47, "r²SCAN": 0.3}, "part_of_each_relaxation_energy_from_ions_beyond_the_cell_eV": 0.26, "states": [{"charge": 2, "net_spin_μB": 2, "structure_in_HSE06": "One N lies between the sites, with 1 N at 1.27 Å and 2 Ga at 1.92 to 2.30 Å. One N lies 0.43 Å from a 4-fold site of O, with 1 N at 1.27 Å, 2 Ga at 1.97 to 2.56 Å and 2 Zn at 2.25 Å. A 4-fold site of O is empty, 1.03 Å from the N and 2.23 Å from the N. Those two atoms are 1.27 Å apart.", "relaxation_energy_eV": {"HSE06": 1.28, "DD-r²SCAN": 1.4, "HISS": 1.47, "r²SCAN": 1.04}, "phonon_energy_meV": {"HSE06": 21, "DD-r²SCAN": 20, "HISS": 20, "r²SCAN": 21}, "Huang_Rhys_factor": {"HSE06": 53.0, "DD-r²SCAN": 60.0, "HISS": 65.0, "r²SCAN": 41.0}}, {"charge": 1, "net_spin_μB": 1, "structure_in_HSE06": "One N lies 0.68 Å from a 4-fold site of O, with 1 N at 1.39 Å, 1 Ga at 1.86 Å and 2 Zn at 2.27 to 2.29 Å. One N lies 0.68 Å from a 4-fold site of O, with 1 N at 1.39 Å, 1 Ga at 1.86 Å and 2 Zn at 2.27 to 2.29 Å. Those two atoms are 1.39 Å apart.", "relaxation_energy_eV": {"HSE06": 1.42, "DD-r²SCAN": 1.49, "HISS": 1.54, "r²SCAN": 1.26}, "phonon_energy_meV": {"HSE06": 24, "DD-r²SCAN": 23, "HISS": 22, "r²SCAN": 24}, "Huang_Rhys_factor": {"HSE06": 53.0, "DD-r²SCAN": 58.0, "HISS": 62.0, "r²SCAN": 46.0}}], "electron_capture": {"reaction": "N_O–N_O(+2) + e⁻ → N_O–N_O(+1)", "centre": "attractive", "energy_released_eV": {"HSE06": 1.52, "DD-r²SCAN": 1.86, "HISS": 1.83, "r²SCAN": 1.24}, "barrier_rests_on_an_extended_curve_in": "HSE06 and DD-r²SCAN", "barrier_on_the_curves_eV": {"HSE06": 0.0, "DD-r²SCAN": 0.03, "HISS": 0.02, "r²SCAN": 0.0}, "Marcus's_barrier_eV": {"HSE06": 0.01, "DD-r²SCAN": 0.03, "HISS": 0.02, "r²SCAN": 0.0}, "emitted_light_eV": {"HSE06": 0.1, "DD-r²SCAN": 0.37, "HISS": 0.29}, "absorbed_light_that_frees_the_carrier_eV": {"HSE06": 2.8, "DD-r²SCAN": 3.26, "HISS": 3.31}, "direct_multiphonon_cross_section_at_300_K_cm²": {"HSE06": 1.3e-13, "DD-r²SCAN": 7.8e-14, "HISS": 1.1e-13, "r²SCAN": 1.2e-13}, "its_range_among_the_hybrids_in_decades": 0.2, "in_HSE06": {"coupling_eV_per_u½Å": 0.02, "coupling_taken_at": "N_O–N_O(+1)", "Sommerfeld_factor_at_300_K": 14.0, "coefficient_at_300_K_cm³_per_s": 3e-06, "cross_section_cm²": {"150 K": 3e-13, "450 K": 7.4e-14}, "its_activation_energy_near_300_K_eV": -0.03}}, "hole_capture": {"reaction": "N_O–N_O(+1) + h⁺ → N_O–N_O(+2)", "centre": "repulsive", "energy_released_eV": {"HSE06": 1.5, "DD-r²SCAN": 2.22, "HISS": 2.21, "r²SCAN": 0.55}, "barrier_on_the_curves_eV": {"HSE06": 0.01, "r²SCAN": 0.08}, "Marcus's_barrier_eV": {"HSE06": 0.0, "DD-r²SCAN": 0.1, "HISS": 0.08, "r²SCAN": 0.08}, "emitted_light_eV": {"HSE06": 0.22, "DD-r²SCAN": 0.82, "HISS": 0.74}, "its_width_at_0_K_eV": {"DD-r²SCAN": 0.45, "HISS": 0.45}, "absorbed_light_that_frees_the_carrier_eV": {"HSE06": 2.92, "DD-r²SCAN": 3.71, "HISS": 3.75}, "doubts_on_the_cross_section": "The coupling along the line is very weak, as it is where symmetry forbids it, so other vibrations, or a band just past the edge, may carry the capture.", "direct_multiphonon_cross_section_at_300_K_cm²": {"HSE06": 4.6e-20, "DD-r²SCAN": 5.3e-22, "HISS": 1.8e-21, "r²SCAN": 2.1e-21}, "its_range_among_the_hybrids_in_decades": 1.9, "in_HSE06": {"coupling_eV_per_u½Å": 0.0012, "coupling_taken_at": "N_O–N_O(+2)", "Sommerfeld_factor_at_300_K": 0.00055, "coefficient_at_300_K_cm³_per_s": 3.7e-13, "cross_section_cm²": {"150 K": 4.5e-21, "450 K": 1.3e-19}, "its_activation_energy_near_300_K_eV": 0.07}}, "agreement_between_methods": {"the_level_lies": {"in the gap's lower half": "HSE06 and r²SCAN", "in the gap's upper half": "DD-r²SCAN and HISS"}, "the_lower_barrier_on_the_curves_is": {"neither, within 0.05 eV or both too high": "HSE06", "the electron's": "DD-r²SCAN, HISS and r²SCAN"}, "the_electron's_capture_is": {"inverted": "HSE06, DD-r²SCAN and HISS", "not inverted": "r²SCAN"}, "the_hole's_capture_is": {"inverted": "HSE06, DD-r²SCAN and HISS", "not inverted": "r²SCAN"}, "range_of_λ_among_the_hybrids_as_percent_of_its_mean": 11}, "atoms_in_HSE06": {"orbital_that_takes_the_carrier": "By Löwdin's projections at x = 0.5 and one k-point, which can make like atoms differ, it has 36% on N1 (mostly p) and 31% on N2 (mostly p), and 1% on the half of the atoms that is furthest from the defect.", "bonds_and_near_distances_that_change_most_Å_from_+2_to_+1": ["Zn2–N1 2.830 → 2.291", "Zn1–N1 2.797 → 2.272", "Ga2–N1 2.300 → 2.431", "N1–N2 1.275 → 1.388", "Ga2–N2 1.967 → 1.856", "Zn1–O5 1.951 → 2.029"], "columns": "atom | place at x = 0, in Å from the defect's middle | move to x = 1, in Å | moments at x = 0 and 1, in μB | Bader charges likewise", "nearest_atoms": ["N1 | 0.08 0.05 -0.19 | -0.21 -0.14 -0.26 | 0.85 0.37 | -0.61 -0.90", "N2 | 0.57 0.33 0.95 | -0.17 -0.11 -0.16 | 0.61 0.37 | -0.73 -0.90", "Ga1 | 1.33 0.77 -1.45 | -0.11 -0.07 0.00 | 0.09 0.02 | 1.92 1.90", "Ga2 | -0.98 -0.57 1.75 | 0.02 0.01 0.03 | 0.08 0.02 | 1.93 1.90", "Zn1 | -2.50 0.60 -1.12 | 0.25 -0.12 0.08 | 0.02 0.03 | 1.34 1.32", "Zn2 | -0.72 -2.50 -1.12 | 0.03 0.28 0.07 | 0.02 0.03 | 1.34 1.32", "Zn3 | 2.64 -0.39 1.47 | -0.12 0.04 -0.09 | 0.07 0.03 | 1.34 1.32", "Zn4 | 0.99 2.48 1.47 | -0.02 -0.12 -0.08 | 0.06 0.03 | 1.34 1.32", "O1 | -0.73 -2.29 1.10 | -0.01 -0.04 0.10 | 0.01 0.01 | -1.32 -1.33", "O2 | -2.34 0.50 1.10 | -0.04 0.00 0.10 | 0.01 0.01 | -1.32 -1.33", "O3 | 2.67 -0.36 -0.85 | -0.02 0.00 -0.02 | 0.03 0.01 | -1.32 -1.33", "O4 | 1.03 2.50 -0.85 | -0.02 -0.03 -0.01 | 0.03 0.01 | -1.32 -1.33", "O5 | -4.10 -0.48 -0.90 | 0.07 0.01 0.00 | 0.00 0.00 | -1.34 -1.34"]}, "curves_in_HSE06": {"columns": "x | Q in u½Å | the cell's energy in eV above its own minimum, of N_O–N_O(+2) | of N_O–N_O(+1). Brackets mark a point that the curve leaves out, as one charge's electrons are changing their state there or before it, and a dash one that wasn't obtained.", "points": ["-1.46 | -6.75 | 2.405 | –", "-1.09 | -5.02 | 1.410 | –", "-0.72 | -3.35 | 0.611 | –", "-0.36 | -1.68 | 0.149 | (1.910)", "0.00 | 0.00 | 0.000 | 1.159", "0.25 | 1.16 | 0.067 | 0.673", "0.50 | 2.31 | 0.263 | 0.311", "0.75 | 3.47 | 0.583 | 0.082", "1.00 | 4.62 | 1.024 | 0.000", "1.33 | 6.16 | 1.816 | 0.175", "1.60 | 7.40 | (2.497) | 0.651", "1.84 | 8.50 | – | 1.462", "2.05 | 9.50 | – | 2.672"]}, "host_crystal": {"primitive_cell_Å": ["6.6346 0.0248 0.0275", "-1.6479 2.8543 0.0000", "1.6985 0.9806 8.6074"], "supercell_matrix": [[-2, -3, 1], [0, 3, -1], [-1, -3, -1]], "nearest_image_Å": 13.2, "means_over_directions_in_r²SCAN": {"optical_permittivity": 4.05, "static_permittivity": 11.9, "mean_longitudinal_optical_phonon_meV": 70}, "masses_of_one_band_and_valley_in_HSE06": {"electron": {"density_of_states": 0.25, "harmonic_mean": 0.25}, "hole": {"density_of_states": 2.1, "harmonic_mean": 1.7}}}, "notes_on_the_results": {"notes_with_values_in_HSE06_unless_they_name_another_method": ["This N_O–N_O(+2) lies 0.56 eV above the lowest that was found at that charge, which lies on site 1 of O's 4 kinds (2 Ga and 2 Zn at a mean 1.99 Å in the crystal) and site 4 of O's 4 kinds (3 In and 1 Zn at a mean 2.12 Å in the crystal). The level between the two charges' lowest states, which needs a change of site, is at 2.06 eV from the valence band's edge.", "In N_O–N_O(+2), N has left its site.", "At the other charge's structure N_O–N_O(+2) has a lower electronic state than the one whose values are given: by 0.15 eV in DD-r²SCAN (net spin 0 μB) and 0.22 eV in HISS (net spin 0 μB).", "In r²SCAN the curves leave out one or more points at or between the minima, from where the energy or slope breaks from their trend, so barriers beyond that are less sure."]}, "run_times": ["HSE06 relaxation and search for lower electronic states in our DFT code, 4 runs (168 atoms): 27 to 69 s each on one H100.", "HSE06 in our DFT code: both charges' relaxations, the points of both curves, and the searches for lower electronic states (168 atoms): 320 s on one H100.", "HSE06 relaxation of the perfect supercell, and band edges in the primitive cell, in our DFT code (168 atoms): 20 s on one H200.", "HSE06 electron–phonon couplings with the band edges in our DFT code (168 atoms): 194 s on one H100.", "DD-r²SCAN in our DFT code: both charges' relaxations, the points of both curves, and the searches for lower electronic states (168 atoms): 352 s on one H100.", "DD-r²SCAN relaxation of the perfect supercell, and band edges in the primitive cell, in our DFT code (168 atoms): 27 s on one H200.", "HISS in our DFT code: both charges' relaxations, the points of both curves, and the searches for lower electronic states (168 atoms): 359 s on one H100.", "HISS relaxation of the perfect supercell, and band edges in the primitive cell, in our DFT code (168 atoms): 41 s on one H200.", "r²SCAN in our DFT code: both charges' relaxations, the points of both curves, and the searches for lower electronic states (168 atoms): 2,203 s on 32 vCPUs (AMD EPYC 9755).", "r²SCAN relaxation of the perfect supercell, and band edges in the primitive cell, in our DFT code (168 atoms): 18 s on 32 vCPUs (AMD EPYC)."]}